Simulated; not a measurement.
{"formula": "Bi4MgO8", "space_group": "P-1", "property": "band gap", "method": {"name": "HSE06, without phonons or spin–orbit coupling, but for the values that name the coupling", "program": "dft", "known_error": "In our tests on 150 semiconductors to which it gave 1 to 4 eV, HSE06 missed the measured gap by 0.3 eV on average, and was up to about 1 eV too narrow in ionic ones."}, "notes": ["HSE06's band edges were sought on its k-mesh, at points where the ground state's bands lie at or near their edges, and where its own levels pointed to a narrower gap. So a place that symmetry doesn't fix is usually taken from those bands, and is only rough.", "The change that spin–orbit coupling makes to the gap is from HSE06 made self-consistent with it.", "Coordinates of k are in the reciprocal axes of the conventional cell."], "caution": "The crystal's structure or ground state is in some doubt; see the notes after the results.", "values": {"band_gap_eV": 1.71, "gap_type": "indirect", "valence_top_at": "near k = (0.19, −0.63, 0.16)", "conduction_bottom_at": "near k = (−0.49, 0.01, 0.2)", "least_direct_gap_eV": 1.86, "least_direct_gap_at": "near k = (−0.54, 0.05, 0.2)", "band_gap_with_spin_orbit_eV": 1.68, "least_direct_gap_with_spin_orbit_eV": 1.83}, "structure": {"cell": {"a": 6.262, "b": 6.27, "c": 6.454, "alpha": 110.5, "beta": 111.82, "gamma": 104.56}, "sites": [["Bi", "1a", 0, 0, 0], ["Bi", "1f", 0.5, 0, 0.5], ["Bi", "2i", 0.2978, 0.4944, 0.7212], ["Mg", "1c", 0, 0.5, 0], ["O", "2i", 0.0048, 0.6644, 0.7684], ["O", "2i", 0.0466, 0.8475, 0.2528], ["O", "2i", 0.3984, 0.6381, 0.1327], ["O", "2i", 0.4153, 0.1889, 0.2351]], "relaxed_in": "r²SCAN", "starting_structure": "a calculated one from the Materials Project"}, "ground_state": {"method": "r²SCAN", "program": "dft", "energy_above_hull_meV_per_atom": 89, "band_gap_eV": 1.09, "band_gap_with_spin_orbit_eV": 1.09, "magnetic_order": "none"}, "notes_on_the_results": {"notes": ["The remaining notes are on the crystal's structure and ground state.", "Learned potentials relaxed some other structures of this formula and put them higher, and DFT didn't calculate them, so one may still be lower."]}, "run_times": {"this_property": ["HSE06 single point with band energies, 2 runs (13 atoms): 12 s (3×3×3 k-mesh, bands at 3 k-points) and 29 s (100 k-points, bands at 9 k-points) on 16 vCPUs (AMD EPYC).", "HSE06+SOC single point with band energies (13 atoms, 3×3×3 k-mesh, bands at 3 k-points): 88 s on 16 vCPUs (AMD EPYC).", "Together these used 34 vCPU-minutes."]}}